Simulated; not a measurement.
{"material": "amorphous SiO₂/largely crystalline HfO₂ with an oxide layer of 50% B and 50% Ca", "family": "dipole layers between amorphous silica and largely crystalline hafnia", "design": {"dopant": "Ca", "codopant": "B", "share": 50}, "added_cations_1e14_per_cm2": {"B": 3.63, "Ca": 3.63}, "method": "Learned potentials made this structure. NEP89 quenched the two films, and PET-MAD relaxed them, and then, with every mass set to 25 u, melted the middle of the stack at 5000 K, held it at 3200 K for 4.5 ps, cooled it to 1400 K in 9 ps and then to 100 K, and relaxed it. r²SCAN in our DFT code at 500 eV (PAW, Γ point, dipole correction) then relaxed it for up to 12 steps, towards 0.12 eV/Å. Atoms tagged 0 stayed where the potentials put them, and those tagged 2 moved as one body. The undoped stacks' and crystalline oxides' values were calculated beforehand in our DFT code, with the same PAW files. A threshold shift is the vacuum step of a blank, which is the same stack with a layer of HfO₂, less this stack's.", "check_against_measurements": {"summary": "This method missed its check against measured shifts twice. At first, against the stack with no layer, only three of La, Al, Y, Mg and Sc had the right sign, where four were asked. The blank was brought in after that, and Ti, Ta, Sr and three lanthanides were tried, the last with Y standing in for them in the melt. Differences between layers were then 0.32 V off (root mean square), where 0.25 was allowed and predicting no change gives 0.44. Against the blank, ten of the 11 shifts were too negative, and two of the three measured as positive weren't reproduced. The most negative shift was about twice the largest reported for it, and for the four new elements with negative measured shifts, differences were no better than predicting none. So the check supports a large change's direction, and not its size. Most measured doses are unknown, and two values are inferred from abstracts. The other elements, and the gap, thickness and energy, are unchecked.", "properties": {"threshold shift": {"bar": "missed, with differences between layers 0.32 V off, where 0.25 was allowed and predicting no change gives 0.44, and two of three measured positive shifts not reproduced", "least_change_taken_as_resolved": "0.75 V"}}}, "limits": "There is no silicon channel, gate metal or fixed charge, and the layer was put at the interface by hand. The potentials have no explicit long-range electrostatics. PET-MAD's energies favour large dipoles more than r²SCAN's do, so it probably exaggerates differences between layers. The slab's free faces can set its gap. The melt's height is fixed by an assumed volume for each oxide, which the added thickness mostly repeats.", "zero_of_the_shifts": "The blank only adds HfO₂ to HfO₂, which should shift nothing, yet its vacuum step lies 0.26 ± 0.05 V from that of the stack with no layer, for an unknown cause. So the zero of these shifts is unsure by about that much, and those from the blank were mostly more negative than the measured ones.", "cells": 128, "threshold_shift_V": {"mean": -0.657, "standard_error": 0.076}, "added_thickness_angstrom": {"mean": 2.082, "standard_error": 0.027}, "slab_gap_r2SCAN_plus_HSE06_opening_eV": {"mean": 4.931, "standard_error": 0.051}, "energy_per_cation_from_crystalline_oxide_eV": {"mean": -0.391, "standard_error": 0.031}, "single_cells_shifts_V": [0.69, -1.08, -0.72, -1.06, -0.98, -1.05, 0.21, -1.07, -0.46, -0.93, -0.17, -0.61, -0.2, -0.82, 0.72, -0.37, -1.72, -0.69, 0.46, -0.69, -1.39, -0.95, -0.46, -0.45, -2.1, -0.42, -1.26, -4.13, -1.12, -0.53, 0.79, -0.34, -1.54, 0.89, 0.36, 0.03, -0.01, -0.39, -2.57, -1.17, -0.71, 0.42, -0.3, 0.72, -1.16, -0.09, -1.3, 1.49, -1.65, -0.71, 0.49, -0.4, -0.04, -1.96, 0.11, -0.67, -0.15, -0.98, -0.89, -1.59, -0.2, -1.54, -1.03, -1.16, -0.58, -0.76, -1.27, -0.33, 0.76, 0.49, -0.7, -0.5, -0.14, 0.08, -1.62, -1.17, -1.3, -0.89, -0.97, -1.25, -1.49, -0.7, -1.54, -1.08, 0.14, -1.42, -3.16, -0.5, -3.01, -1.53, -1.3, -1.18, -0.38, 0.89, -1.26, 0.35, -0.64, 0.11, -0.69, -0.62, -0.78, -1.21, 0.31, 0.29, 0.02, -0.3, -0.85, -0.33, -0.75, -0.75, 1.03, -1.31, -0.66, -0.83, -1.46, -1.14, -1.45, -0.67, 0.08, 0.26, 0.54, -1.7, -0.25, -0.91, 0.18, -1.45, -0.84, 0.64], "report": "Means over 128 cells, each ± its standard error. Learned potentials melted, quenched and relaxed them, and r²SCAN relaxed their middles further.\nThreshold shift from the blank: −0.66 ± 0.08 V. Single cells scatter by 0.86 V, with quartiles of −1.17, −0.69 and −0.13 V.\nThat is a dipole of −0.24 ± 0.03 D for each added cation, counted positive where the hafnia's side is positive.\nFrom the stack with no layer, the shift would be −0.39 ± 0.08 V. The check against measurements didn't settle which zero is better.\nFormal ionic charges on the same atoms, with no electronic screening, would give −0.96 ± 0.29 V from the blank.\nIn 4 of the cells, HSE06 at fixed atoms moves the shift by −0.03 ± 0.02 V. That isn't included.\nNo measured shift was compared for B.\nNo measured shift was compared for Ca.\nB: effective coordination number 2.9, with B–O bonds of 1.37 Å. Of its oxygens, 25% also bind Si and 59% Hf. Its depths have a standard deviation of 1.6 Å.\nCa: effective coordination number 4.7, with Ca–O bonds of 2.34 Å. Of its oxygens, 42% also bind Si and 58% Hf. Its depths have a standard deviation of 1.8 Å.\nAgainst the stack with no layer, Si–O–Si bridges change by −0.3 ± 0.2 a cell, and oxygens on just one Si by +0.7 ± 0.3. Against the blank, whose HfO₂ itself opens about two bridges, they change by +1.7 ± 0.2 and −3.4 ± 0.3.\nThickness added to the stack with no layer: +2.08 ± 0.03 Å. The melt was held 2.06 Å taller, by an assumed 28.4 Å³ for each added cation with its oxygen, so this thickness mostly repeats an input.\nGap of the whole slab: 4.93 ± 0.05 eV, against 5.09 in the blank. It is r²SCAN's mean of 3.87 eV, plus the 1.06 eV that HSE06 adds in 4 of the cells.\nIn r²SCAN the highest filled state lies 94% on O, with 18% in the two unmelted outer layers. In r²SCAN the lowest empty state lies 47% on O, 44% on Hf, 7% on Si, with 72% in the two unmelted outer layers. A state's shares are as our DFT code divides it among the atoms, and another division would give other shares.\nEnergy to take in a cation from B₂O₃ (space group 152, relaxed in r²SCAN in VASP) and CaO (space group 225, relaxed in r²SCAN in VASP): −0.39 ± 0.03 eV. It includes what the fast quench leaves in the glass.\nr²SCAN's root mean square force on the melted atoms was 0.21 eV/Å before it relaxed them. The largest force left in a cell has a median of 0.10 eV/Å, and is at most 15.91.", "run_times": ["melt and quench of 2 cells with the learned potential PET-MAD, 64 runs (162 atoms): 2,116 to 6,489 s each on 4 vCPUs (AMD EPYC, Intel Xeon).", "r²SCAN relaxation in our DFT code, 128 runs (162 atoms): 113 to 1,052 s each on 16 vCPUs (AMD EPYC, Intel Xeon).", "HSE06 single point in our DFT code, 4 runs (162 atoms): 430 to 796 s each on 16 vCPUs (AMD EPYC, Intel Xeon)."]}